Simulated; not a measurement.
{"formula": "C13H12Br2N2OZn", "space_group": "P-1", "property": "effective masses", "method": {"name": "r²SCAN+rVV10 without spin–orbit coupling or phonons, as the bare bands' conductivity masses, averaged over each edge's carriers at 300 K", "program": "The DFT code and BoltzTraP2 26.3.1"}, "notes": ["A carrier's mass is the harmonic mean over directions.", "The distance to the next band is the least at one k-point, among the states within 0.1 eV of the edge.", "A density-of-states mass gives the effective density of states at 300 K, and can lie under the conductivity mass where a band isn't parabolic.", "Coordinates of k are in the reciprocal axes of the conventional cell.", "The remaining notes are on the crystal's structure and ground state.", "In a crystal of molecules, the gap in r²SCAN+rVV10 was typically 35 to 45% narrower than by G₀W₀ in our tests."], "values": {"electron_mass_mₑ": 20, "electron_masses_by_direction_mₑ": {"at 6° from a": 12, "at 6° from b": 28, "at 7° from the normal to the ab plane": 34}, "electron_density_of_states_mass_mₑ": 8.9, "effective_density_of_conduction_states_at_300_K_per_cm3": 6.6e+20, "conduction_bottom_at": "zone-boundary point k = (0.5, 0.5, 0.5)", "distance_to_the_next_conduction_band_eV": 0.13, "hole_mass_mₑ": 4.5, "hole_masses_by_direction_mₑ": {"at 24° from [1−11]": 2.2, "at 10° from [011]": 7.7, "at 23° from [11−1]": 14}, "hole_density_of_states_mass_mₑ": 5.6, "effective_density_of_valence_states_at_300_K_per_cm3": 3.3e+20, "valence_top_at": "zone-boundary point k = (0.5, 0.5, 0)", "distance_to_the_next_valence_band_eV": 0.01}, "structure": {"cell": {"a": 7.12, "b": 8.022, "c": 12.641, "alpha": 85.46, "beta": 81.95, "gamma": 83.39}, "sites": [["N", "2i", 0.0455, 0.1676, 0.2326], ["N", "2i", 0.1752, 0.273, 0.4289], ["H", "2i", -0.0123, 0.1949, 0.0774], ["H", "2i", 0.028, 0.4742, 0.8835], ["H", "2i", 0.1021, 0.401, 0.6787], ["H", "2i", 0.1679, 0.9146, 0.6625], ["H", "2i", 0.1851, 0.9053, 0.8314], ["H", "2i", 0.1877, 0.1928, 0.8398], ["H", "2i", 0.212, 0.7147, 0.3236], ["H", "2i", 0.2682, 0.8349, 0.4905], ["H", "2i", 0.3181, 0.4899, 0.0517], ["H", "2i", 0.3427, 0.3835, 0.5179], ["H", "2i", 0.3418, 0.0189, 0.069], ["H", "2i", 0.5026, 0.7375, 0.0273], ["Zn", "2i", 0.387, 0.2393, 0.3051], ["C", "2i", 0.0059, 0.2141, 0.4254], ["C", "2i", 0.0332, 0.899, 0.8561], ["C", "2i", 0.0365, 0.2083, 0.8696], ["C", "2i", 0.04, 0.8508, 0.67], ["C", "2i", 0.0537, 0.6334, 0.1059], ["C", "2i", 0.0697, 0.3462, 0.6088], ["C", "2i", 0.0668, 0.931, 0.1173], ["C", "2i", 0.103, 0.7175, 0.3929], ["C", "2i", 0.1351, 0.7843, 0.4858], ["C", "2i", 0.2051, 0.3375, 0.5186], ["C", "2i", 0.2477, 0.6136, 0.0688], ["C", "2i", 0.2611, 0.9109, 0.0788], ["C", "2i", 0.351, 0.7526, 0.0553], ["O", "2i", 0.1979, 0.2438, 0.2017], ["Br", "2i", 0.4175, 0.545, 0.7287], ["Br", "2i", 0.4775, 0.0431, 0.6802]], "relaxed_in": "r²SCAN+rVV10", "starting_structure": "a measured one from the Crystallography Open Database"}, "ground_state": {"method": "r²SCAN+rVV10", "program": "dft", "energy_above_hull_meV_per_atom": 255, "magnetic_order": "none"}, "notes_on_the_results": {"notes": ["The conduction band comes within 0.02 eV of its bottom at the zone-boundary point k = (0.5, 0.5, 0) too.", "The remaining notes are on the crystal's structure and ground state.", "Its volume ends 5% smaller than in the measured structure from which it began. The calculation leaves out thermal and zero-point expansion."], "on_the_method": {"known_error": "We have no test on crystals of molecules or on bands as narrow as its electrons' and holes', whose masses depend strongly on the functional, and whose real carriers often hop as small polarons."}}, "run_times": {"this_property": ["r²SCAN+rVV10 single point with band energies, 5 runs (62 atoms, 18 k-points): from 13 s (bands at 43 k-points) to 67 s (bands at 320 k-points) on 16 vCPUs (AMD EPYC), summing to 3.2 min.", "BoltzTraP2, band interpolation and Boltzmann transport (62 atoms, 10 bands, 569 irreducible k-points): 5 s on 4 vCPUs (AMD EPYC).", "Together these used 52 vCPU-minutes."]}}